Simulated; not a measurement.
{"material": "amorphous Ga₀.₉Sn₀.₁O₁.₅₅ on GaN", "family": "amorphous insulators on GaN and silicon carbide", "design": {"channel": "GaN", "host": "Ga", "guest": "Sn", "share": 0.1, "nitrogen": 0}, "what": "one cell of amorphous Ga₀.₉Sn₀.₁O₁.₅₅", "formula": "Ga44Sn5O76", "method": "Quenched from the melt with the learned potential PET-MAD, which also gave the vibrations, and relaxed with its cell in r²SCAN (our DFT code). The gap with vibrations is from one snapshot, so its difference from the gap at rest is noisy. A gap is at Γ. It passes over one filled level for every 20 anions, and up to as many empty ones that are spread over fewer than ten atoms. The optical permittivity is from r²SCAN in VASP.", "check_against_measurements": {"summary": "Barriers for holes were compared with 18 photoemission values from three groups, mostly of simple oxides on GaN. A change of insulator within one group's values was 0.63 eV off, against 1.03 eV for predicting no change, but among the metal oxides alone it was hardly better than predicting no change. Barriers for electrons failed the same check (1.6 eV off, no better than no change), and oxynitrides, the interface's own dipole and the other properties are unchecked.", "properties": {"barrier for holes": {"bar": "missed, with an error in a change of 0.63 eV, where 0.5 was allowed and predicting no change gives 1.03", "least_change_taken_as_resolved": "0.65 eV"}}, "failed": {"barrier for electrons": "an error in a change of 1.63 eV, against a bar of 0.50 and 1.60 for predicting no change"}}, "known_limit": "Against 12 measured cases on GaN and SiC, ten of this method's conduction edges were within about 0.8 eV, as often high as low. MgO's was about 3 eV too low, and that of an oxide of Al and Ti 1.5 eV too high. So a change in the barrier for electrons between insulators was no better than predicting none.", "caveats": ["By our own rule, a cell is partly crystallised if its cations' strongest Bragg peak is over half a perfect crystal's. Glassy ones have 0.15 to 0.4 of it, and some lie between.", "The hybrid's gaps of these glasses can miss those of real films by about 2 eV either way. Silica's is 9.9 eV against a measured 8.9 (Afanas'ev and Stesmans, 2000), and MgO's barriers on GaN are 2.3 eV for holes and 0.1 for electrons, against a measured 1.2 and 2.8 (Supardan and colleagues, 2019)."], "quench_ps": 14.4, "partly_crystallised": false, "density_g_cm3": 5.135, "optical_permittivity_zz": 3.464, "gap_ev": {"r2scan": 2.25, "hse06": 3.388, "dielectric_dependent_pbe0": 4.513, "dielectric_dependent_pbe0_with_vibrations": 4.365}, "cations": {"Ga": {"anions_around": 4.545, "median_bond_angstrom": 1.886}, "Sn": {"anions_around": 5.4, "median_bond_angstrom": 2.073}}, "largest_force_left_ev_angstrom": 0.032, "structure_from_learned_potential": {"lattice_angstrom": [[11.63, 0.0, 0.0], [0.0, 11.63, 0.0], [0.0, 0.0, 11.63]], "sites_fractional": [["O", 0.8897, 0.4743, 0.3423], ["O", 0.0858, 0.1629, 0.6696], ["Sn", 0.1279, 0.4161, 0.1544], ["O", 0.0688, 0.6763, 0.399], ["Ga", 0.9875, 0.6829, 0.0799], ["O", 0.0056, 0.3064, 0.2253], ["O", 0.0536, 0.1108, 0.1182], ["Ga", 0.832, 0.1508, 0.8695], ["Ga", 0.2268, 0.4095, 0.4708], ["O", 0.0647, 0.5388, 0.8531], ["O", 0.3644, 0.0577, 0.6837], ["O", 0.9914, 0.8686, 0.5055], ["Ga", 0.5682, 0.7044, 0.2519], ["Ga", 0.1576, 0.7932, 0.7585], ["O", 0.8933, 0.2365, 0.4366], ["Ga", 0.3768, 0.6599, 0.7645], ["O", 0.7779, 0.9994, 0.8086], ["Sn", 0.203, 0.1637, 0.0443], ["O", 0.1965, 0.9441, 0.7817], ["Ga", 0.2512, 0.831, 0.0167], ["O", 0.5064, 0.1897, 0.51], ["O", 0.9098, 0.933, 0.07], ["O", 0.3613, 0.7503, 0.0978], ["Ga", 0.6634, 0.2138, 0.2384], ["O", 0.2277, 0.7178, 0.8825], ["O", 0.4885, 0.0702, 0.8787], ["Ga", 0.1883, 0.6916, 0.5046], ["O", 0.1084, 0.3289, 0.9967], ["O", 0.2891, 0.5662, 0.5056], ["O", 0.5426, 0.6352, 0.0967], ["O", 0.0757, 0.4714, 0.5445], ["Ga", 0.5151, 0.2212, 0.9148], ["Ga", 0.3804, 0.5977, 0.1415], ["O", 0.2512, 0.5267, 0.07], ["O", 0.4013, 0.2383, 0.0215], ["O", 0.4838, 0.5277, 0.7048], ["Ga", 0.0608, 0.9439, 0.1341], ["Ga", 0.9286, 0.2031, 0.1293], ["O", 0.9729, 0.0638, 0.8795], ["O", 0.1629, 0.2652, 0.4436], ["Ga", 0.6556, 0.7563, 0.7121], ["O", 0.4641, 0.2837, 0.7703], ["Ga", 0.8159, 0.6052, 0.2932], ["O", 0.5889, 0.8391, 0.1629], ["O", 0.2419, 0.275, 0.1749], ["O", 0.2324, 0.1348, 0.8791], ["Ga", 0.0275, 0.5271, 0.4017], ["O", 0.6957, 0.3476, 0.1395], ["Ga", 0.8563, 0.074, 0.3734], ["O", 0.2321, 0.0416, 0.5031], ["Ga", 0.7364, 0.3538, 0.9828], ["O", 0.6111, 0.079, 0.6912], ["Ga", 0.4822, 0.1639, 0.6657], ["Ga", 0.4154, 0.5373, 0.4117], ["O", 0.5383, 0.4612, 0.4801], ["O", 0.1005, 0.7928, 0.0632], ["O", 0.8809, 0.2598, 0.9846], ["O", 0.5409, 0.8561, 0.726], ["O", 0.8449, 0.6912, 0.4272], ["O", 0.8382, 0.4723, 0.9319], ["O", 0.6767, 0.2179, 0.9183], ["Ga", 0.0355, 0.2321, 0.3652], ["Ga", 0.9396, 0.7777, 0.631], ["O", 0.0762, 0.8854, 0.2834], ["O", 0.8935, 0.7218, 0.9518], ["O", 0.7759, 0.4306, 0.5555], ["Ga", 0.8139, 0.3631, 0.6943], ["Ga", 0.955, 0.7992, 0.3508], ["O", 0.6692, 0.3005, 0.3726], ["O", 0.7457, 0.0558, 0.4978], ["O", 0.5006, 0.234, 0.2602], ["Ga", 0.7189, 0.7571, 0.4907], ["Sn", 0.5133, 0.7907, 0.0042], ["O", 0.6468, 0.8745, 0.9387], ["Ga", 0.8038, 0.3612, 0.4185], ["Ga", 0.1037, 0.0753, 0.7919], ["Ga", 0.6019, 0.4831, 0.1307], ["O", 0.0159, 0.5266, 0.0811], ["O", 0.2917, 0.5174, 0.7968], ["O", 0.8983, 0.6251, 0.6979], ["O", 0.9066, 0.7061, 0.2144], ["Sn", 0.3492, 0.921, 0.57], ["O", 0.6697, 0.5714, 0.2569], ["O", 0.2922, 0.3262, 0.6077], ["Ga", 0.2035, 0.1834, 0.5746], ["Ga", 0.9886, 0.4066, 0.9175], ["O", 0.8217, 0.2046, 0.7172], ["Ga", 0.5836, 0.5372, 0.8433], ["Ga", 0.5834, 0.0572, 0.4539], ["O", 0.3787, 0.8849, 0.9285], ["O", 0.2394, 0.8342, 0.4653], ["O", 0.6942, 0.6548, 0.8266], ["Ga", 0.203, 0.5636, 0.9224], ["O", 0.4505, 0.452, 0.17], ["O", 0.7788, 0.828, 0.6252], ["O", 0.6778, 0.4344, 0.7438], ["O", 0.6281, 0.0567, 0.3009], ["O", 0.4261, 0.6445, 0.2993], ["O", 0.6329, 0.6595, 0.5835], ["O", 0.5981, 0.4427, 0.9682], ["O", 0.0184, 0.0755, 0.3788], ["Ga", 0.5072, 0.3139, 0.4062], ["Ga", 0.8448, 0.6111, 0.8495], ["Ga", 0.63, 0.5009, 0.6023], ["O", 0.4919, 0.9373, 0.4863], ["Ga", 0.3725, 0.4055, 0.7178], ["O", 0.8135, 0.1496, 0.2237], ["O", 0.9923, 0.8439, 0.7699], ["O", 0.3636, 0.3875, 0.3776], ["O", 0.4762, 0.6592, 0.8855], ["O", 0.1501, 0.4667, 0.3192], ["O", 0.3157, 0.7732, 0.6719], ["O", 0.1021, 0.6904, 0.6445], ["Ga", 0.6868, 0.9138, 0.2619], ["Ga", 0.3398, 0.0134, 0.8431], ["O", 0.2139, 0.9833, 0.0723], ["O", 0.9568, 0.3914, 0.7511], ["Ga", 0.0304, 0.5288, 0.6887], ["Ga", 0.399, 0.304, 0.1653], ["Ga", 0.7622, 0.0723, 0.6517], ["Ga", 0.1166, 0.9518, 0.4285], ["Sn", 0.8982, 0.8973, 0.9074], ["Ga", 0.601, 0.9706, 0.8205], ["O", 0.6356, 0.7965, 0.3667], ["O", 0.8341, 0.9213, 0.3187]]}, "structure_after_r2scan": {"lattice_angstrom": [[11.764, 0.1, -0.125], [0.1, 11.517, 0.262], [-0.125, 0.262, 11.649]], "sites_fractional": [["O", 0.8921, 0.4684, 0.3442], ["O", 0.0905, 0.1686, 0.6628], ["Sn", 0.131, 0.4111, 0.1599], ["O", 0.0673, 0.6719, 0.3973], ["Ga", 0.9863, 0.6793, 0.0786], ["O", 0.0122, 0.301, 0.2324], ["O", 0.0485, 0.1076, 0.1221], ["Ga", 0.8294, 0.1487, 0.8774], ["Ga", 0.2315, 0.405, 0.471], ["O", 0.07, 0.5333, 0.8531], ["O", 0.3531, 0.0731, 0.6723], ["O", 0.9914, 0.8611, 0.5012], ["Ga", 0.5679, 0.7043, 0.2512], ["Ga", 0.1583, 0.7978, 0.7556], ["O", 0.8966, 0.2324, 0.4465], ["Ga", 0.3777, 0.6626, 0.7663], ["O", 0.7792, 0.9956, 0.811], ["Sn", 0.1921, 0.161, 0.0462], ["O", 0.192, 0.9501, 0.7853], ["Ga", 0.2447, 0.8318, 0.0119], ["O", 0.5066, 0.191, 0.5092], ["O", 0.9059, 0.9336, 0.0636], ["O", 0.355, 0.7481, 0.0951], ["Ga", 0.6646, 0.217, 0.2445], ["O", 0.2261, 0.7186, 0.8837], ["O", 0.4836, 0.0756, 0.8592], ["Ga", 0.1836, 0.6872, 0.5045], ["O", 0.1054, 0.3245, 0.0034], ["O", 0.2895, 0.5643, 0.5091], ["O", 0.5414, 0.6397, 0.0986], ["O", 0.0794, 0.4691, 0.5492], ["Ga", 0.5203, 0.2201, 0.9107], ["Ga", 0.3798, 0.5953, 0.1432], ["O", 0.2499, 0.5228, 0.0735], ["O", 0.414, 0.2373, 0.0167], ["O", 0.4835, 0.5382, 0.7048], ["Ga", 0.0549, 0.9405, 0.1309], ["Ga", 0.9277, 0.2039, 0.1405], ["O", 0.9739, 0.0657, 0.8779], ["O", 0.1704, 0.2595, 0.4472], ["Ga", 0.6539, 0.7608, 0.7001], ["O", 0.4744, 0.2916, 0.7653], ["Ga", 0.8166, 0.6015, 0.2902], ["O", 0.581, 0.8461, 0.1628], ["O", 0.2497, 0.2678, 0.1702], ["O", 0.2274, 0.1422, 0.8814], ["Ga", 0.0277, 0.5214, 0.4035], ["O", 0.6986, 0.3479, 0.1415], ["Ga", 0.8561, 0.0682, 0.3796], ["O", 0.2246, 0.0339, 0.5018], ["Ga", 0.7377, 0.3531, 0.9853], ["O", 0.6109, 0.078, 0.6848], ["Ga", 0.481, 0.1693, 0.666], ["Ga", 0.4134, 0.5405, 0.4176], ["O", 0.5369, 0.46, 0.4858], ["O", 0.0942, 0.7931, 0.0559], ["O", 0.8793, 0.2565, 0.991], ["O", 0.537, 0.8572, 0.7185], ["O", 0.8457, 0.684, 0.4228], ["O", 0.8404, 0.4723, 0.9323], ["O", 0.6789, 0.2154, 0.9234], ["Ga", 0.0372, 0.2276, 0.3796], ["Ga", 0.9411, 0.7763, 0.6305], ["O", 0.0705, 0.8817, 0.2808], ["O", 0.8937, 0.7203, 0.9465], ["O", 0.7749, 0.4314, 0.5561], ["Ga", 0.816, 0.3671, 0.6987], ["Ga", 0.9517, 0.7948, 0.3476], ["O", 0.6707, 0.3031, 0.3761], ["O", 0.7474, 0.0561, 0.503], ["O", 0.5038, 0.2385, 0.2623], ["Ga", 0.7259, 0.7543, 0.4856], ["Sn", 0.5056, 0.7947, 0.0048], ["O", 0.6351, 0.8775, 0.9399], ["Ga", 0.8049, 0.358, 0.4248], ["Ga", 0.1002, 0.0842, 0.7916], ["Ga", 0.6036, 0.4851, 0.129], ["O", 0.0168, 0.5223, 0.0821], ["O", 0.2962, 0.5191, 0.7997], ["O", 0.9022, 0.6238, 0.6974], ["O", 0.9064, 0.7029, 0.2102], ["Sn", 0.348, 0.9199, 0.5632], ["O", 0.6712, 0.5695, 0.2566], ["O", 0.2994, 0.3268, 0.61], ["Ga", 0.2177, 0.1741, 0.5819], ["Ga", 0.9883, 0.4059, 0.9209], ["O", 0.8173, 0.2069, 0.7236], ["Ga", 0.586, 0.5452, 0.8409], ["Ga", 0.585, 0.0581, 0.4601], ["O", 0.3718, 0.8932, 0.9299], ["O", 0.2408, 0.8277, 0.4601], ["O", 0.6954, 0.6614, 0.8211], ["Ga", 0.2059, 0.5612, 0.9223], ["O", 0.4537, 0.4498, 0.1624], ["O", 0.7804, 0.826, 0.6186], ["O", 0.682, 0.4406, 0.7462], ["O", 0.6281, 0.0587, 0.307], ["O", 0.4282, 0.6425, 0.2973], ["O", 0.6341, 0.6615, 0.5777], ["O", 0.6051, 0.4498, 0.9685], ["O", 0.0157, 0.0705, 0.3799], ["Ga", 0.5089, 0.318, 0.404], ["Ga", 0.8433, 0.612, 0.8457], ["Ga", 0.6315, 0.5024, 0.6017], ["O", 0.4882, 0.9398, 0.4832], ["Ga", 0.376, 0.4131, 0.7149], ["O", 0.8138, 0.1508, 0.2327], ["O", 0.9949, 0.8455, 0.765], ["O", 0.365, 0.393, 0.3772], ["O", 0.4778, 0.6645, 0.886], ["O", 0.15, 0.4647, 0.322], ["O", 0.3126, 0.783, 0.677], ["O", 0.1061, 0.6888, 0.6467], ["Ga", 0.6796, 0.9161, 0.263], ["Ga", 0.3328, 0.0229, 0.8383], ["O", 0.2067, 0.9808, 0.0713], ["O", 0.9581, 0.3886, 0.7564], ["Ga", 0.0346, 0.5254, 0.6906], ["Ga", 0.4039, 0.3002, 0.1556], ["Ga", 0.7627, 0.077, 0.656], ["Ga", 0.1149, 0.944, 0.4247], ["Sn", 0.9068, 0.8959, 0.903], ["Ga", 0.5954, 0.9681, 0.814], ["O", 0.6326, 0.7944, 0.3659], ["O", 0.828, 0.9174, 0.3222]]}, "run_times": ["r²SCAN and HSE06 on the channel's crystal in our DFT code (4 atoms): 11 s on 16 vCPUs (Intel Xeon).", "melt, quench and vibrations of the glass with PET-MAD, 6 runs (125 atoms): 1,411 to 2,891 s each on 4 vCPUs (AMD EPYC, Intel Xeon).", "r²SCAN relaxation of the glass in our DFT code, 6 runs (125 atoms): 175 to 700 s each on 16 vCPUs (Intel Xeon).", "levels of the glass in our DFT code, once with HSE06 and twice with dielectric-dependent PBE0, 6 runs (125 atoms): 685 to 1,066 s each on 16 vCPUs (Intel Xeon).", "melt and quench of the insulator on the channel with PET-MAD, 10 runs (307 atoms): 1,466 to 2,590 s each on 16 vCPUs (AMD EPYC).", "r²SCAN relaxation of the stack in our DFT code, 10 runs (397 atoms): 302 to 937 s each on 16 vCPUs (AMD EPYC, Intel Xeon)."]}